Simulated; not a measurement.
{"formula": "Cu2Al2Te3Se", "space_group": "C2", "property": "Seebeck coefficient against doping and temperature", "of": {"carriers": "electrons"}, "method": {"name": "Boltzmann equation at a constant relaxation time, on HSE06's bands with spin–orbit coupling, as our own script fitted them to its levels and r²SCAN's", "program": "The DFT code and BoltzTraP2 26.3.1"}, "notes": ["BoltzTraP2 interpolated the bands from 317 k-points that symmetry leaves distinct, and misses further points near the edges by about 1 meV.", "Each mass is that of one parabolic band with as many electrons and the same conductivity or Seebeck coefficient.", "The values without an axis are for grains of all orientations side by side. In so low a symmetry the axes are the conductivity's principal ones, which are found anew at each doping and temperature.", "While one sign of carrier conducts, the coefficient depends on how the relaxation time changes with energy, and not on its length. The second set of values has scattering in proportion to the density of states, which in doped crystals missed measurements by more, nearly always falling short, and sometimes had the wrong sign.", "Doping only moves the Fermi level in the static crystal's bands, which is crude at 10²¹ per cm³. Phonon drag and polarons are left out, and whether the crystal can be so doped or so heated isn't calculated.", "The remaining notes are on the crystal's structure and ground state.", "r²SCAN+rVV10 puts Cu's and Ag's filled d levels too high, so such a compound's gap is typically 0.6 to 1.1 eV too narrow, and can close."], "caution": "Some of these results are doubtful; see the notes after them.", "structure": {"cell": {"a": 13.076, "b": 5.901, "c": 5.909, "beta": 116.39}, "sites": [["Cu", "4c", 0.1195, 0, 0.8569], ["Al", "4c", 0.1204, 0.474, 0.3827], ["Te", "2a", 0, 0.7421, 0], ["Te", "4c", 0.2498, 0.7359, 0.7594], ["Se", "2b", 0, 0.236, 0.5]], "relaxed_in": "r²SCAN+rVV10", "starting_structure": "a calculated one from the Open Quantum Materials Database"}, "values": {"net_doping_per_cm3": [1e+18, 1e+19, 1e+20, 1e+21], "seebeck_coefficient_microvolt_per_K": {"300 K": [-285, -117, -65, null], "600 K": [-398, -218, -134, null], "900 K": [-511, -325, -199, -110]}, "seebeck_coefficient_with_scattering_by_density_of_states_microvolt_per_K": {"300 K": [-230, -71, 19, null], "600 K": [-317, -133, 0, null], "900 K": [-383, -192, -37, -2]}, "seebeck_coefficient_by_axis_microvolt_per_K": {"best conducting": {"300 K": [-286, -119, -64, null], "600 K": [-400, -220, -132, null], "900 K": [-512, -326, -199, -114]}, "second": {"300 K": [-286, -119, -63, null], "600 K": [-400, -219, -130, null], "900 K": [-511, -324, -197, -116]}, "third": {"300 K": [-282, -113, -70, null], "600 K": [-393, -214, -141, null], "900 K": [-509, -323, -201, -96]}}, "conductivity_over_relaxation_time_1e18_per_ohm_m_s": {"300 K": [0.13, 1.2, 8.7, null], "600 K": [0.11, 1.1, 8.2, null], "900 K": [0.094, 0.9, 7.5, 52]}, "conductivity_over_relaxation_time_by_axis_1e18_per_ohm_m_s": {"best conducting": {"300 K": [0.14, 1.3, 9.8, null], "600 K": [0.12, 1.2, 9.1, null], "900 K": [0.1, 0.99, 8.2, 58]}, "second": {"300 K": [0.14, 1.3, 9.4, null], "600 K": [0.12, 1.1, 8.7, null], "900 K": [0.098, 0.95, 7.9, 55]}, "third": {"300 K": [0.12, 1.1, 6.8, null], "600 K": [0.099, 0.92, 6.8, null], "900 K": [0.08, 0.77, 6.3, 44]}}, "fermi_level_above_the_conduction_band_bottom_eV": {"300 K": [-0.02, 0.07, 0.27, null], "600 K": [-0.1, 0.04, 0.24, null], "900 K": [-0.23, -0.04, 0.19, 0.48]}, "conductivity_mass_in_electron_masses": {"300 K": [0.21, 0.23, 0.32, null], "600 K": [0.25, 0.26, 0.34, null], "900 K": [0.3, 0.31, 0.38, 0.54]}, "seebeck_mass_in_electron_masses": {"300 K": [0.19, 0.2, 0.48, null], "600 K": [0.24, 0.26, 0.56, null], "900 K": [0.38, 0.41, 0.68, 1.3]}, "highest_power_factor_over_relaxation_time_1e10_W_per_m_K2_s": {"300 K": 9.8, "600 K": 34, "900 K": 63}, "doping_at_that_power_factor_per_cm3": {"300 K": 5e+20, "600 K": 9e+20, "900 K": 1e+21}, "seebeck_coefficient_at_that_power_factor_microvolt_per_K": {"300 K": -53, "600 K": -82, "900 K": -110}, "with_a_coefficient_of_at_least_100_microvolt_per_K": {"highest_power_factor_over_relaxation_time_1e10_W_per_m_K2_s": {"300 K": 1.7, "600 K": 32}, "doping_at_that_power_factor_per_cm3": {"300 K": 8e+18, "600 K": 5e+20}, "seebeck_coefficient_at_that_power_factor_microvolt_per_K": {"300 K": -133, "600 K": -101}}, "gap_of_these_bands_eV": 1.91}, "ground_state": {"method": "r²SCAN+rVV10", "program": "dft", "energy_above_hull_meV_per_atom": 13, "magnetic_order": "none"}, "notes_on_the_results": {"notes": ["The bands are r²SCAN's, corrected by a fit to HSE06's own levels at 46 k-points. Near the edges the fit misses a point that is left out of it by about 3 meV, on average.", "The bands have a gap of 1.91 eV, against a gap of 1.35 eV in r²SCAN with spin–orbit coupling.", "Within 0.3 eV of their bottom, the conduction bands have minima at Γ (one valley) and at the zone-boundary point k = (0.5, 0.5, −0.5) (2 valleys, 0.25 eV higher). Here k is in the reciprocal axes of the conventional cell. Valleys with a barrier of under 15 meV between them count as one.", "A null Seebeck coefficient at one doping is where the Fermi level would lie over 0.5 eV beyond the gap, which wasn't calculated.", "The highest power factor is sought among the dopings of 10¹⁷ to 10²¹ per cm³ that give the coefficient the carriers' own sign, and leave the Fermi level within 0.5 eV of the gap. At 900 K it is still rising at one of those limits. At 300 and 600 K its coefficient is under 100 μV/K in size, so the carriers' own conduction of heat would leave a poor thermoelectric."], "on_the_method": {"known_error": "In our only tests with gaps over 1 eV in r²SCAN, on three oxides and TiCoSb, whose gaps reach 2.2 eV, it fell short of all 14 measured coefficients, typically by a third."}}, "run_times": {"this_property": ["r²SCAN single point, 2 runs (8 atoms): 12 s (48 k-points) and 21 s (200 k-points) on 4 vCPUs (AMD EPYC).", "r²SCAN single point with band energies, 2 runs (8 atoms, 48 k-points): 11 s (bands at 20 k-points) and 24 s (bands at 106 k-points) on 4 vCPUs (AMD EPYC).", "r²SCAN+SOC single point with band energies, 8 runs (8 atoms, 48 k-points): from 13 s (bands at 8 k-points) to 40 s (bands at 86 k-points) on 16 vCPUs (AMD EPYC), summing to 3.3 min.", "Gaussian-process model of a hybrid's correction to the bands, 3 runs: 1 to 2 s each on 4 vCPUs (AMD EPYC), summing to 5 s.", "HSE06+SOC single point with band energies, 2 runs (8 atoms, 16 k-points, light settings): 3.1 min (bands at 17 k-points) and 3.5 min (bands at 22 k-points) on 16 vCPUs (AMD EPYC).", "BoltzTraP2, band interpolation and Boltzmann transport (8 atoms, 14 bands, 317 irreducible k-points): 21 s on 4 vCPUs (AMD EPYC).", "BoltzTraP2, band interpolation and search for valleys (8 atoms, 14 bands, 317 irreducible k-points): 17 s on 4 vCPUs (AMD EPYC).", "Together these used 2.8 vCPU-hours."]}}